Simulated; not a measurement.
{"formula": "Ba6SbB3S12", "space_group": "P2_1/c", "property": "relaxed structure and ground state", "method": {"name": "BLYP", "program": "dft", "in_general": "The crystal is relaxed with density functional theory in a plane-wave PAW code, using BLYP, a GGA functional, with spin. DFT starts from a learned potential's guess (PET-MAD or PET-OMat) where that lies near the starting structure, and from the starting structure too where the guess goes far. A few collinear magnetic orders are tried wherever a moment survives, and the relaxation keeps the starting symmetry unless such an order lowers it. All this is at 0 K, for perfectly ordered crystals, without zero-point energy, spin–orbit coupling, a Hubbard U or long-range dispersion forces."}, "values": {"volume_Å3_per_atom": 28.64, "density_g_per_cm3": 3.59, "formation_energy_eV_per_atom": -1.494, "band_gap_eV": 2.6, "least_direct_gap_eV": 2.61, "magnetic_order": "none"}, "structure": {"cell": {"a": 13.42, "b": 21.725, "c": 8.861, "beta": 102.71}, "sites": [["Ba", "4e", 0.0123, 0.1555, 0.3566], ["Ba", "4e", 0.1045, 0.6304, 0.6626], ["Ba", "4e", 0.2612, 0.0791, 0.0527], ["Ba", "4e", 0.2627, 0.0061, 0.5543], ["Ba", "4e", 0.3742, 0.6399, 0.4114], ["Ba", "4e", 0.5003, 0.6632, 0.956], ["Sb", "4e", 0.2534, 0.2406, 0.224], ["B", "4e", 0.0566, 0.0073, 0.7655], ["B", "4e", 0.2487, 0.7222, 0.024], ["B", "4e", 0.4761, 0.5264, 0.7363], ["S", "4e", 0.0769, 0.0145, 0.2464], ["S", "4e", 0.0939, 0.0839, 0.7075], ["S", "4e", 0.0944, 0.2053, 0.0364], ["S", "4e", 0.1675, 0.7224, 0.4009], ["S", "4e", 0.1583, 0.5479, 0.3458], ["S", "4e", 0.2113, 0.6408, 0.0233], ["S", "4e", 0.2598, 0.1454, 0.3922], ["S", "4e", 0.3458, 0.5537, 0.7338], ["S", "4e", 0.3725, 0.7536, 0.6458], ["S", "4e", 0.3888, 0.2063, 0.091], ["S", "4e", 0.4311, 0.4185, 0.3112], ["S", "4e", 0.4869, 0.5528, 0.2066]], "relaxed_in": "BLYP", "starting_structure": "a measured one from the Crystallography Open Database", "before_relaxation": {"space_group": "P2_1/c", "cell": {"a": 12.925, "b": 21.139, "c": 8.419, "beta": 101.74}, "sites": [["Ba", "4e", 0.0126, 0.159, 0.3737], ["Ba", "4e", 0.1091, 0.6313, 0.6559], ["Ba", "4e", 0.2638, 0.0829, 0.0563], ["Ba", "4e", 0.2687, 0.0124, 0.5466], ["Ba", "4e", 0.3694, 0.6373, 0.403], ["Ba", "4e", 0.4865, 0.667, 0.9672], ["Sb", "4e", 0.2602, 0.2471, 0.2368], ["B", "4e", 0.0562, 0.0051, 0.7679], ["B", "4e", 0.2359, 0.7206, 0.0245], ["B", "4e", 0.4715, 0.5309, 0.734], ["S", "4e", 0.0785, 0.0196, 0.2357], ["S", "4e", 0.0914, 0.0843, 0.7092], ["S", "4e", 0.1116, 0.2049, 0.0375], ["S", "4e", 0.1332, 0.7378, 0.3924], ["S", "4e", 0.1647, 0.5492, 0.3426], ["S", "4e", 0.2311, 0.6351, 0.0287], ["S", "4e", 0.2633, 0.1532, 0.4149], ["S", "4e", 0.3364, 0.5559, 0.7263], ["S", "4e", 0.3461, 0.7396, 0.6566], ["S", "4e", 0.4083, 0.2063, 0.1268], ["S", "4e", 0.4335, 0.4127, 0.3144], ["S", "4e", 0.4939, 0.5497, 0.2012]]}}, "measured": ["The calculation began from the structure of COD 4342932 (Li et al., Inorganic Chemistry, 2015, doi:10.1021/acs.inorgchem.5b00189)."], "notes_on_the_results": {"notes": ["Relaxed Ba₆SbB₃S₁₂: space group P2_1/c, 88 atoms in the primitive cell, 28.64 Å³ per atom, 3.59 g/cm³", "Neighbours: Ba1 and Ba2 have 8 S at 3.21 to 3.82 Å [more S from 4.51 Å]. Ba3 has 9 S at 3.23 to 3.62 Å. Ba4 has 8 S at 3.26 to 3.52 Å. Ba5 has 9 S at 3.22 to 3.65 Å. Ba6 has 7 S at 3.21 to 3.50 Å [2 more S at 4.07 to 4.08 Å]. Sb has 3 S (1 at 2.49, 1 at 2.52 and 1 at 2.54 Å) [SbS₃ trigonal pyramid]. B1, B2 and B3 have 3 S at 1.82 to 1.85 Å. S1, S2, S6, S9, S11 and S12 have 1 B at 1.83 to 1.85 Å and 4 Ba at 3.21 to 3.65 Å. S3 and S7 have 1 Sb at 2.52 to 2.54 Å and 4 Ba at 3.23 to 3.52 Å. S4 has 1 B at 1.82 Å and 4 Ba (3 at 3.27 to 3.31 and 1 at 3.82 Å). S5 and S8 have 1 B at 1.84 Å and 5 Ba at 3.37 to 3.57 Å. S10 has 1 Sb at 2.49 Å and 3 Ba (1 at 3.23, 1 at 3.27 and 1 at 3.50 Å). The shortest Ba–B distance is 3.53 Å and Ba–Sb 3.83 Å.", "DFT ends in this structure from a learned potential's guess, which lay near the starting structure.", "Formation energy: −1.494 eV per atom, from bcc Ba (space group Im-3m), rhombohedral Sb (space group R-3m), α-rhombohedral B (space group R-3m) and orthorhombic S₈ (space group Fddd).", "Magnetism: no moments survive from a start with parallel spins.", "Band gap (BLYP): 2.60 eV, indirect, from a point near k = (0.22, 0, −0.42) to a point near k = (0.18, 0, 0.37). At their nearest, the two edges' k-points lie 0.16 Å⁻¹ apart. The least direct gap is 2.61 eV, at a point near k = (0.33, 0, 0.42). Here k is in the reciprocal axes of the conventional cell."]}, "run_times": {"this_calculation": ["The learned potential PET-MAD, first guess at the structure, which DFT may not use (88 atoms): 20 s on 4 vCPUs (AMD EPYC).", "BLYP single point, 2 runs (88 atoms): 45 s (6 k-points, spin-polarised) and 49 s (24 k-points) on 16 vCPUs.", "BLYP relaxation (88 atoms, 6 k-points, 8 steps): 72 s on 16 vCPUs (Intel Xeon).", "BLYP single point with band energies, 3 runs (88 atoms, 6 k-points): from 43 s (bands at 11 k-points) to 2.1 min (bands at 48 k-points) on 16 vCPUs, summing to 4.7 min.", "Together these used 2.0 vCPU-hours."]}}